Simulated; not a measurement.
{"formula": "LaTl3", "space_group": "Pm-3m", "property": "electron–phonon coupling and superconductivity", "method": {"name": "Harmonic phonons and their coupling to the electrons by linear response in r²SCAN, without spin–orbit coupling, and then the isotropic Eliashberg equations, with an assumed μ* of 0.13, the conventional value (arXiv:cond-mat/9604124), which we take at the phonons' root mean square energy", "program": "dft", "known_error": "In our tests on 39 superconductors it gave 0.3 to 5.5 times the measured transition temperature, and typically 1.3 times, on 20 its λ was typically 1.5 times the value inferred from experiment, and a few metals that hardly superconduct, or don't, got transitions of up to 12 K."}, "notes": ["The mesh of phonons stands for a supercell 15 Å wide. The electrons' smearing of 0.4 eV, with which the phonons were calculated, can hide a weak charge-density wave. For the sums over the Fermi surface, the phonons and their coupling were interpolated onto a much denser mesh.", "Spin–orbit coupling is left out, which may matter with Tl.", "Our own script gets the gap at 0 K, which is Δ and not 2Δ, from the isotropic transition by Mitrović's fit, the coherence length from that gap, and the penetration depth from λ and the plasma energy, as means over directions for a crystal without defects."], "caution": "The crystal's structure or ground state is in some doubt; see the notes after the results.", "values": {"electron_phonon_coupling_lambda": 0.61, "lambda_by_the_element_that_moves": {"La": 0.13, "Tl": 0.48}, "three_lowest_branches_share_of_lambda_percent": 31, "most_strongly_coupled_share_of_the_zone_that_gives_half_of_lambda_percent": 44, "superconducting_temperature_K": 1.2, "superconducting_temperature_at_other_mu_star_K": {"0.10": 1.8, "0.16": 0.79}, "superconducting_temperature_anisotropic_K": 1.3, "superconducting_temperature_by_mcmillans_formula_K": 1.4, "superconducting_temperature_by_allen_and_dynes_formula_K": 1.4, "superconducting_gap_meV": 0.19, "gap_spread_percent": 20, "london_penetration_depth_nm": 44, "coherence_length_nm": 540, "sommerfeld_coefficient_with_phonon_enhancement_mJ_per_K2_per_mol_of_formula_units": 8.4, "states_of_both_spins_at_fermi_level_per_eV_per_atom": 0.55, "plasma_energy_eV": 5.7, "root_mean_square_fermi_speed_1e6_m_per_s": 0.8, "coupling_weighted_logarithmic_mean_phonon_energy_meV": 7.0, "coupling_weighted_root_mean_square_phonon_energy_meV": 8.3, "lambda_times_mean_square_phonon_energy_meV2": 41, "phonon_energy_below_which_half_of_lambda_lies_meV": 6.9, "highest_phonon_energy_meV": 15}, "measured": ["Measured: superconducting temperature 1.63 K (AuCu3 type)."], "structure": {"cell": {"a": 4.863}, "sites": [["La", "1a", 0, 0, 0], ["Tl", "3c", 0, 0.5, 0.5]], "relaxed_in": "r²SCAN", "starting_structure": "a calculated one from the Materials Project"}, "ground_state": {"method": "r²SCAN", "program": "dft", "energy_above_hull_meV_per_atom": 0, "magnetic_order": "none"}, "notes_on_the_results": {"notes": ["The anisotropic transition temperature is from equations that let the gap vary over the Fermi surface, and follow the density of states away from the Fermi level. At a quarter of that temperature, the middle 90% of the states at the Fermi level have gaps of 0.17 to 0.21 meV, a spread of 20% of their mean.", "With an eighth of the points on the mesh for the Fermi surface, λ comes out within 1%, and the transition within 0.1 K. The full mesh's density of states is within 3% of the converged one. The phonons' own mesh wasn't refined. The phonons were calculated directly at none of the wavevectors that would double the primitive cell, so an instability there could be missed.", "The remaining notes are on the crystal's structure and ground state.", "Learned potentials relaxed some other structures of this formula and put them higher, and DFT didn't calculate them, so one may still be lower.", "Spin–orbit coupling takes the ground state's density of states at the Fermi level from 0.54 to 0.67 per eV per atom."]}, "run_times": {"this_property": ["r²SCAN single point (4 atoms, 5×5×5 k-mesh): 5 s on 4 vCPUs (AMD EPYC).", "r²SCAN relaxation, 2 runs (4 atoms): 7 s (500 k-points, 3 steps) and 11 s (2,048 k-points, 2 steps) on 4 vCPUs (AMD EPYC).", "r²SCAN DFPT electron–phonon coupling with its ground state, Boltzmann resistivity and Eliashberg equations (4 atoms, 9×9×9 k-mesh, 3×3×3 q-mesh, 20×20×20 fine k- and q-mesh): 4.6 min on 16 vCPUs (AMD EPYC).", "Together these used 75 vCPU-minutes."]}}